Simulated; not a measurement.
{"formula": "C10H10N4O3", "space_group": "C2", "property": "refractive index and optical absorption", "method": {"name": "r²SCAN+rVV10 by independent particles, moved to HSE06's gap, without excitons, local fields, phonons or spin–orbit coupling", "program": "dft", "known_error": "In our tests on three crystals of molecules or rare-gas atoms the refractive index was 6 to 9% too high, partly because their relaxed cells are denser than the measured ones."}, "notes": ["Local fields, which are strong in a molecule or a molecular ion, would lower the index most along its bonds, and can halve the birefringence, though they hardly changed a carbonate's.", "The onsets rest on HSE06's gap, which is too narrow in such crystals, and leave out excitons, which lower a real edge and so take back much of that error, or reverse it. In our two tests, that gap lay 0.3 and 0.4 eV above the measured edge of absorption.", "Coordinates of k are in the reciprocal axes of the conventional cell.", "The remaining notes are on the crystal's structure and ground state.", "In a crystal of molecules, the gap in r²SCAN+rVV10 was typically 35 to 45% narrower than by G₀W₀ in our tests."], "values": {"refractive_index_at_long_wavelengths": 1.84, "electronic_permittivity": 3.37, "refractive_index_at_589_nm": 1.91, "refractive_index_at_589_nm_by_polarisation": {"at 44° from c": 1.67, "along b": 2.01, "at 44° from a": 2.04}, "birefringence_at_long_wavelengths": 0.313, "birefringence_at_589_nm": 0.367, "abbe_number": 13, "onset_of_direct_absorption_at_1_per_μm_eV": 3.55, "onset_above_band_gap_eV": 0.12, "onset_of_direct_absorption_at_10_per_μm_eV": 3.63, "direct_absorption_at_589_nm_per_μm": 0, "efficiency_of_an_ideal_solar_cell_0.5_μm_thick_by_direct_absorption_percent": 1.0}, "structure": {"cell": {"a": 13.729, "b": 6.226, "c": 11.284, "beta": 90.28}, "sites": [["C", "4c", 0.0023, 0, 0.182], ["C", "4c", 0.0645, 0.547, 0.6207], ["C", "4c", 0.0764, 0.8548, 0.2236], ["C", "4c", 0.0963, 0.6695, 0.1566], ["C", "4c", 0.1101, 0.4929, 0.7351], ["C", "4c", 0.1274, 0.889, 0.3304], ["C", "4c", 0.1467, 0.3013, 0.8989], ["C", "4c", 0.1645, 0.5222, 0.195], ["C", "4c", 0.1973, 0.7394, 0.3682], ["C", "4c", 0.2155, 0.5579, 0.3005], ["H", "4c", -0.0146, 0.5386, 0.6271], ["H", "4c", 0.0343, 0.965, 0.9013], ["H", "4c", 0.0861, 0.7083, 0.5944], ["H", "4c", 0.06, 0.1484, 0.3608], ["H", "4c", 0.0565, 0.6444, 0.0745], ["H", "4c", 0.0884, 0.4344, 0.5526], ["H", "4c", 0.1792, 0.3782, 0.1445], ["H", "4c", 0.2161, 0.1669, 0.5012], ["H", "4c", 0.251, 0.5405, 0.9473], ["H", "4c", 0.2307, 0.9422, 0.6701], ["O", "4c", 0.1111, 0.0609, 0.4008], ["O", "4c", 0.1483, 0.1604, 0.976], ["O", "4c", 0.2435, 0.786, 0.4714], ["N", "4c", 0.0197, 0.1675, 0.7558], ["N", "4c", 0.0883, 0.3077, 0.7965], ["N", "4c", 0.1761, 0.6037, 0.7908], ["N", "4c", 0.1977, 0.4863, 0.8908]], "relaxed_in": "r²SCAN+rVV10", "starting_structure": "a measured one from the Crystallography Open Database"}, "ground_state": {"method": "r²SCAN+rVV10", "program": "dft", "energy_above_hull_meV_per_atom": 257, "magnetic_order": "none"}, "notes_on_the_results": {"notes": ["Every transition is moved up by 0.82 eV, which makes the least direct gap 3.55 eV, as in HSE06. The band gap in HSE06 is 3.43 eV, and without phonons nothing is absorbed between the two.", "The transition across r²SCAN+rVV10's least direct gap, at the zone-boundary point k = (1, 0, −0.5), is weak: its Kane energy 2|p|²/m is 0.52 eV, as a mean over polarisations. That is summed over the 2 transitions within about 0.03 eV of the lowest. The first transition at that point whose mean Kane energy is 1 eV or more lies 0.38 eV higher. But absorption is strong just above that gap, so the transition across the least direct gap doesn't describe the edge.", "The polarisations' onsets lie close together: their spread, from where one reaches 1 per μm to where all do, is 0.06 eV.", "Up to 11 eV, the mean ε₂, smoothed by 0.1 eV, has 6 peaks, of which the lowest in energy and the most prominent are 5.6 at 4.0 eV, 2.2 at 4.6 eV, 3.4 at 6.3 eV and 1.8 at 7.0 eV.", "The remaining notes are on the crystal's structure and ground state.", "Its volume ends 7% smaller than in the measured structure from which it began. The calculation leaves out thermal and zero-point expansion."]}, "run_times": {"this_property": ["HSE06 single point with band energies (54 atoms, 24 k-points, bands at 3 k-points): 27 s on 32 vCPUs (AMD EPYC).", "r²SCAN+rVV10 single point with independent-particle optics (54 atoms, 50 k-points, 211 bands, k·p interpolation between the k-points): 49 s on 16 vCPUs (AMD EPYC).", "r²SCAN+rVV10 single point with independent-particle optics (54 atoms, 50 k-points, 1 k-point for the optics, 74 empty bands): 40 s on 16 vCPUs (AMD EPYC).", "Together these used 38 vCPU-minutes."]}}